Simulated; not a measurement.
{"formula": "BaNbF6", "space_group": "P-1", "property": "band gap", "method": {"name": "HSE06, without phonons or spin–orbit coupling", "program": "dft", "known_error": "In our one test on a magnet of a 4d or 5d metal HSE06's gap was about 2 eV wider than the measured one, and in 44 magnetic insulators of 3d metals it missed by 0.7 eV on average."}, "notes": ["Whether the gap is direct is judged in the zone of the magnetic cell, which is twice as large as the crystal's primitive cell and folds its bands.", "An atomic sphere holds only a third to three quarters of a 4d or 5d ion's spin.", "The remaining notes are on the crystal's structure and ground state.", "r²SCAN can choose the wrong magnetic order, or give one to a crystal that really has none."], "caution": "The crystal's structure or ground state is in some doubt; see the notes after the results.", "structure": {"cell": {"a": 4.82, "b": 4.842, "c": 5.17, "alpha": 83.63, "beta": 97.1, "gamma": 82.55}, "sites": [["Ba", "1a", 0, 0, 0], ["Nb", "1h", 0.5, 0.5, 0.5], ["F", "2i", 0.1668, 0.728, 0.5734], ["F", "2i", 0.26, 0.4397, 0.1693], ["F", "2i", 0.435, 0.1632, 0.739]], "relaxed_in": "r²SCAN", "starting_structure": "a calculated one from the Alexandria database"}, "values": {"band_gap_eV": 2.35, "gap_type": "indirect, but nearly direct", "least_direct_gap_eV": 2.38, "sizes_of_the_largest_moments_within_atomic_spheres_μB": {"Nb": 0.47}}, "ground_state": {"method": "r²SCAN", "program": "dft", "energy_above_hull_meV_per_atom": 33, "band_gap_eV": 0.82, "magnetic_order": "antiferromagnetic", "kind_of_order_is_decided_in_this_method": false}, "notes_on_the_results": {"notes": ["The remaining notes are on the crystal's structure and ground state.", "The crystal's relaxation moved far from the starting structure.", "The magnetic order is undecided, since the lowest states are too close to rank with confidence.", "The gap depends on the order: in r²SCAN and on the same k-points, another state, with a net moment of 1.0 μB per formula unit, has a gap that is 0.08 eV narrower."]}, "run_times": {"this_property": ["HSE06 single point with band energies (16 atoms, 40 k-points, bands at 5 k-points, spin-polarised): 52 s on 16 vCPUs (AMD EPYC)."]}}